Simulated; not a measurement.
{"formula": "Na3WO4Cl", "space_group": "P4/nmm", "property": "refractive index and optical absorption", "method": {"name": "r²SCAN by independent particles, moved to HSE06's gap, without excitons, local fields, phonons or spin–orbit coupling", "program": "dft", "known_error": "In our tests on 54 crystals with direct gaps over 1.2 eV, it missed the refractive index measured below the gap by 3% on average, while Abbe numbers were about a quarter too high, and absorption near the edge was often only half the measured."}, "notes": ["If p, d or f levels of W form a band edge, spin–orbit coupling mixes them, which can brighten a weak or forbidden transition, though not one that parity forbids, and can shrink the spread between polarisations.", "The onsets share the error of HSE06's gap. In our tests on 35 oxides of early transition metals to which it gave over 4 eV, HSE06's gap was always wider than the measured one, mostly an edge of absorption, by 1.0 eV on average.", "The remaining notes are on the crystal's structure and ground state.", "In a wide-gap oxide of Ti, V, Nb, Ta, Mo or W, the gap in r²SCAN is typically 0 to 15% below the measured edge of absorption, by our tests."], "values": {"refractive_index_at_long_wavelengths": 1.69, "electronic_permittivity": 2.84, "refractive_index_at_589_nm": 1.71, "refractive_index_at_589_nm_by_polarisation": {"across c": 1.7, "along c": 1.73}, "birefringence_at_long_wavelengths": 0.024, "birefringence_at_589_nm": 0.025, "abbe_number": 42, "onset_of_direct_absorption_at_1_per_μm_eV": 6.65, "onset_above_band_gap_eV": 0.39, "onset_of_direct_absorption_at_10_per_μm_eV": 6.82, "direct_absorption_at_589_nm_per_μm": 0, "efficiency_of_an_ideal_solar_cell_0.5_μm_thick_by_direct_absorption_percent": 0.0}, "structure": {"origin_choice": 2, "cell": {"a": 7.466, "c": 5.31}, "sites": [["Na", "2c", 0.25, 0.25, 0.3536], ["Na", "4d", 0, 0, 0], ["W", "2b", 0.75, 0.25, 0.5], ["O", "8i", 0.25, 0.5593, 0.298], ["Cl", "2c", 0.25, 0.25, 0.8386]], "relaxed_in": "r²SCAN", "starting_structure": "a measured one from the Crystallography Open Database"}, "ground_state": {"method": "r²SCAN", "program": "dft", "energy_above_hull_meV_per_atom": 3, "magnetic_order": "none"}, "notes_on_the_results": {"notes": ["Every transition is moved up by 0.98 eV, which makes the least direct gap 6.30 eV, as in HSE06. The band gap in HSE06 is 6.27 eV, and without phonons nothing is absorbed between the two.", "The transition across r²SCAN's least direct gap, at Γ, is forbidden or nearly so: its Kane energy 2|p|²/m is under 0.01 eV. The first transition at that point whose mean Kane energy is 1 eV or more lies 0.71 eV higher.", "Direct absorption that is under 1 per μm, but can still matter in a thick piece, begins at the least direct gap of 6.30 eV.", "Some polarisation reaches 1 per μm at 6.63 eV, and at 6.73 eV all of them do, a spread of 0.11 eV. By axis, it is first reached at 6.63 eV across c and 6.73 eV along c.", "Up to 13 eV, the mean ε₂, smoothed, has peaks of 5.7 at 7.1 eV, 4.4 at 9.0 eV, 4.1 at 10.6 eV and 3.5 at 11.7 eV."]}, "run_times": {"this_property": ["HSE06 single point with band energies (18 atoms, 16 k-points, bands at 1 k-point): 16 s on 16 vCPUs (AMD EPYC).", "r²SCAN single point with independent-particle optics, 2 runs (18 atoms, 54 k-points): 21 s (1 k-point for the optics, 47 empty bands) and 4.3 min (71 empty bands) on 4 vCPUs (AMD EPYC).", "Together these used 23 vCPU-minutes."]}}